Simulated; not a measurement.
{"formula": "Ba2PtCuZn6", "space_group": "R-3m", "property": "relaxed structure and formation energy", "method": {"name": "r²SCAN", "program": "dft", "known_error": "On alloys and other crystals with few anions or none in our tests, it missed measured formation enthalpies by 0.05 eV per atom and volumes by 1.5% on average. Its competing phases and elements may have used any of our builds. Put on one zero, their energies agreed within 0.13 meV per atom in nine of ten, but about one magnetic run in fifty ended in another state."}, "notes": ["A learned potential took the relaxation's first steps, and DFT finished it. No distortion of lower symmetry was looked for, except any that an order of spins or orbitals brings, so the crystal may be unstable against one.", "The values with spin–orbit coupling rest on a further run, with no atom moved. All the others leave it out.", "The hull is built from a list of measured and predicted phases of these elements, in the same method. Most of those were relaxed by a learned potential and then loosely by DFT, which in a few left the potential's cell as it was.", "In our tests the cohesive energies of 22 transition metals missed by 0.4 eV per atom on average, and a compound carries its elements' errors in proportion.", "The states at the Fermi level are averaged over about 0.1 eV.", "The formation energy is relative to bcc Ba, fcc Pt, fcc Cu and hcp Zn.", "Our list of phases has no other structure of this formula, so none was compared."], "structure": {"cell": {"a": 6.626, "c": 17.209}, "sites": [["Ba", "6c", 0, 0, 0.208], ["Pt", "3a", 0, 0, 0], ["Cu", "3b", 0, 0, 0.5], ["Zn", "18h", 0.1322, 0.8678, 0.6124]], "relaxed_in": "r²SCAN", "before_relaxation": {"source": "a calculated one from the Alexandria database", "space_group": "R-3m", "cell": {"a": 6.725, "c": 17.394}, "sites": [["Ba", "6c", 0, 0, 0.2083], ["Pt", "3a", 0, 0, 0], ["Cu", "3b", 0, 0, 0.5], ["Zn", "18h", 0.1331, 0.8669, 0.6119]]}}, "values": {"formation_energy_eV_per_atom": -0.346, "energy_above_hull_meV_per_atom": 34, "cohesive_energy_eV_per_atom": 2.59, "band_gap_eV": 0.0, "states_at_fermi_level_per_eV_per_atom": 0.52, "unenhanced_sommerfeld_coefficient_mJ_per_K2_per_mol_of_atoms": 1.22, "density_g_per_cm3": 7.05, "volume_Å3_per_atom": 21.81, "magnetic_order": "none", "formation_energy_with_spin_orbit_eV_per_atom": -0.342, "band_gap_with_spin_orbit_eV": 0.0, "states_at_fermi_level_with_spin_orbit_per_eV_per_atom": 0.51, "dimensions_of_bonding": 3, "is_polar": false, "nearest_neighbours_Å": {"Cu–Zn": 2.46, "Pt–Zn": 2.49, "Ba–Zn": 3.44}, "neighbours": {"Ba": "12 Zn (3 at 3.44, 3 at 3.51 and 6 at 3.55 Å), 1 Pt at 3.58 Å, 3 Cu at 3.89 Å and 3 Ba at 4.08 Å", "Pt": "6 Zn at 2.49 Å and 2 Ba at 3.58 Å", "Cu": "6 Zn at 2.46 Å", "Zn": "1 Cu at 2.46 Å, 1 Pt at 2.49 Å, 4 Zn (2 at 2.63 and 2 at 2.97 Å) and 4 Ba (1 at 3.44, 1 at 3.51 and 2 at 3.55 Å)"}, "lowest_mixture_of_other_formulas": [{"formula": "BaZn5", "space_group": "Cmcm", "share_of_atoms": 0.375, "formation_energy_eV_per_atom": -0.26, "structure_is_from": "the Materials Project"}, {"formula": "BaPtZn", "space_group": "P6_3/mmc", "share_of_atoms": 0.3, "formation_energy_eV_per_atom": -0.738, "structure_is_from": "OQMD"}, {"formula": "BaCu4Zn9", "space_group": "I4/mcm", "share_of_atoms": 0.175, "formation_energy_eV_per_atom": -0.185, "structure_is_from": "Alexandria"}, {"formula": "BaCu2Zn3", "space_group": "Cmcm", "share_of_atoms": 0.15, "formation_energy_eV_per_atom": -0.19, "structure_is_from": "Alexandria"}], "energy_above_that_mixture_meV_per_atom": 34}, "notes_on_the_results": {"notes": ["No lower state came from starting with parallel spins."]}, "run_times": {"relaxation_and_ground_state": ["The learned potential PET-MAD, first guess at the structure, which DFT may not use (10 atoms): 18 s on 4 vCPUs (AMD EPYC).", "r²SCAN single point, 5 runs (10 atoms): from 12 s (162 k-points, light settings) to 25 s (432 k-points) on 4 vCPUs (AMD EPYC), summing to 88 s.", "r²SCAN relaxation (10 atoms, 6×6×6 k-mesh, 5 steps): 11 s on 16 vCPUs (AMD EPYC).", "r²SCAN single point with band energies (10 atoms, 6×6×6 k-mesh, bands at 111 k-points): 11 s on 16 vCPUs (AMD EPYC).", "r²SCAN single point with density of states (10 atoms, 108 k-points, 864-point k-mesh for the density of states): 13 s on 16 vCPUs (AMD EPYC).", "r²SCAN+SOC single point with density of states (10 atoms, 108 k-points, 864-point k-mesh for the density of states): 25 s on 16 vCPUs (AMD EPYC).", "Together these used 23 vCPU-minutes."]}}